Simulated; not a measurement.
{"series": "Ions by the loss of Br from NBrX2, in the gas", "what_changes": "the ligand X", "about": "These values are gathered from the members' own records, and the series may have further members that aren't given here. A pair of members is compared in the methods that have both. The methods disagree on it if two put it in opposite orders, each by more than any stated margin, and it's otherwise too close to tell if one is within that margin. Signs are counted likewise. A percentage is null where the mean size is within the margin. Agreement between methods doesn't show that they're right.", "quantities": [{"quantity": "the threshold at 0 K of dissociative attachment, with the electron on what is lost, in eV", "methods_and_checks": ["A threshold is the least energy that an electron has to bring for the parts at rest, with no barrier or resonance calculated, and a negative one means that the step gives out energy. Single points in PySCF, in a triple-zeta basis with diffuse functions (quadruple zeta for CCSD(T)), on ωB97X-D3(BJ) structures, with a shared spin–orbit shift and, unless the value is vertical, zero-point energy. A member may never have been made. Each ion has the lowest form that any start reached. Other isomers weren't searched for, and may lie lower. Thresholds of attachment aren't checked against measurements."], "members": [{"member": "e⁻ + NH2Br → NH2 + Br⁻ (X = H)", "ωB97M-V": -1.13, "PBE0-D3(BJ)": -1.13, "r²SCAN-D4": -1.27, "B2GP-PLYP-D3(BJ)": -1.2, "CCSD(T)": -1.15}, {"member": "e⁻ + NF2Br → NF2 + Br⁻ (X = F)", "ωB97M-V": -2.3, "PBE0-D3(BJ)": -2.32, "r²SCAN-D4": -2.3, "B2GP-PLYP-D3(BJ)": -2.35, "CCSD(T)": -2.25}, {"member": "e⁻ + NCl2Br → NCl2 + Br⁻ (X = Cl)", "ωB97M-V": -2.27, "PBE0-D3(BJ)": -2.33, "r²SCAN-D4": -2.43, "B2GP-PLYP-D3(BJ)": -2.24, "CCSD(T)": -2.22}], "agreement": {"margin": 0.05, "all methods": {"on_each_member's_sign": {"agree": 3, "disagree": 0}, "on_each_pair's_order": {"agree": 2, "disagree": 1}}, "PBE0-D3(BJ) against ωB97M-V": {"on_each_member's_sign": {"agree": 3, "disagree": 0}, "on_each_pair's_order": {"agree": 2, "disagree": 0, "too_close_to_tell": 1}, "mean_difference": -0.0267, "mean_absolute_difference_as_percent_of_the_mean_size": 1.4, "mean_absolute_difference_in_changes_between_members_as_percent_of_their_mean_size": 5.1}, "r²SCAN-D4 against ωB97M-V": {"on_each_member's_sign": {"agree": 3, "disagree": 0}, "on_each_pair's_order": {"agree": 2, "disagree": 0, "too_close_to_tell": 1}, "mean_difference": -0.1, "mean_absolute_difference_as_percent_of_the_mean_size": 5.3, "mean_absolute_difference_in_changes_between_members_as_percent_of_their_mean_size": 13.7}, "B2GP-PLYP-D3(BJ) against ωB97M-V": {"on_each_member's_sign": {"agree": 3, "disagree": 0}, "on_each_pair's_order": {"agree": 2, "disagree": 0, "too_close_to_tell": 1}, "mean_difference": -0.03, "mean_absolute_difference_as_percent_of_the_mean_size": 2.6, "mean_absolute_difference_in_changes_between_members_as_percent_of_their_mean_size": 8.5}, "CCSD(T) against ωB97M-V": {"on_each_member's_sign": {"agree": 3, "disagree": 0}, "on_each_pair's_order": {"agree": 2, "disagree": 0, "too_close_to_tell": 1}, "mean_difference": 0.0267, "mean_absolute_difference_as_percent_of_the_mean_size": 2.1, "mean_absolute_difference_in_changes_between_members_as_percent_of_their_mean_size": 6.0}}}, {"quantity": "the threshold at 0 K of dissociative ionisation, in eV", "methods_and_checks": ["A threshold is the least energy that an electron has to bring for the parts at rest, with no barrier or resonance calculated, and a negative one means that the step gives out energy. Single points in PySCF, in a triple-zeta basis with diffuse functions (quadruple zeta for CCSD(T)), on ωB97X-D3(BJ) structures, with a shared spin–orbit shift and, unless the value is vertical, zero-point energy. A member may never have been made. Each ion has the lowest form that any start reached. Other isomers weren't searched for, and may lie lower. The check that follows covers only the members that are marked as within it. On 16 measured thresholds of dissociative ionisation (of halomethanes, three hydrides and three carbonyls), ωB97M-V is off by a mean of 0.25 eV (2.1%), which passes the limit of 3% that was set beforehand, as do its trends."], "members": [{"member": "e⁻ + NH2Br → NH2⁺ + Br + 2 e⁻ (X = H)", "ωB97M-V": 13.21, "PBE0-D3(BJ)": 13.23, "r²SCAN-D4": 13.14, "B2GP-PLYP-D3(BJ)": 13.11, "CCSD(T)": 13.23}, {"member": "e⁻ + NF2Br → NF2⁺ + Br + 2 e⁻ (X = F)", "ωB97M-V": 12.47, "PBE0-D3(BJ)": 12.65, "r²SCAN-D4": 12.73, "B2GP-PLYP-D3(BJ)": 12.57, "CCSD(T)": 12.58}, {"member": "e⁻ + NCl2Br → NCl2⁺ + Br + 2 e⁻ (X = Cl)", "ωB97M-V": 10.96, "PBE0-D3(BJ)": 11.03, "r²SCAN-D4": 10.96, "B2GP-PLYP-D3(BJ)": 11.0, "CCSD(T)": 11.04}], "agreement": {"margin": 0.05, "all methods": {"on_each_member's_sign": {"agree": 3, "disagree": 0}, "on_each_pair's_order": {"agree": 3, "disagree": 0}}, "PBE0-D3(BJ) against ωB97M-V": {"on_each_member's_sign": {"agree": 3, "disagree": 0}, "on_each_pair's_order": {"agree": 3, "disagree": 0}, "mean_difference": 0.09, "mean_absolute_difference_as_percent_of_the_mean_size": 0.7, "mean_absolute_difference_in_changes_between_members_as_percent_of_their_mean_size": 7.1}, "r²SCAN-D4 against ωB97M-V": {"on_each_member's_sign": {"agree": 3, "disagree": 0}, "on_each_pair's_order": {"agree": 3, "disagree": 0}, "mean_difference": 0.0633, "mean_absolute_difference_as_percent_of_the_mean_size": 0.9, "mean_absolute_difference_in_changes_between_members_as_percent_of_their_mean_size": 14.7}, "B2GP-PLYP-D3(BJ) against ωB97M-V": {"on_each_member's_sign": {"agree": 3, "disagree": 0}, "on_each_pair's_order": {"agree": 3, "disagree": 0}, "mean_difference": 0.0133, "mean_absolute_difference_as_percent_of_the_mean_size": 0.7, "mean_absolute_difference_in_changes_between_members_as_percent_of_their_mean_size": 8.9}, "CCSD(T) against ωB97M-V": {"on_each_member's_sign": {"agree": 3, "disagree": 0}, "on_each_pair's_order": {"agree": 3, "disagree": 0}, "mean_difference": 0.07, "mean_absolute_difference_as_percent_of_the_mean_size": 0.6, "mean_absolute_difference_in_changes_between_members_as_percent_of_their_mean_size": 4.0}}}, {"quantity": "the threshold at 0 K of dissociative attachment, with the electron on what remains, in eV", "methods_and_checks": ["A threshold is the least energy that an electron has to bring for the parts at rest, with no barrier or resonance calculated, and a negative one means that the step gives out energy. Single points in PySCF, in a triple-zeta basis with diffuse functions (quadruple zeta for CCSD(T)), on ωB97X-D3(BJ) structures, with a shared spin–orbit shift and, unless the value is vertical, zero-point energy. A member may never have been made. Each ion has the lowest form that any start reached. Other isomers weren't searched for, and may lie lower. Thresholds of attachment aren't checked against measurements."], "members": [{"member": "e⁻ + NH2Br → NH2⁻ + Br (X = H)", "ωB97M-V": 1.43, "PBE0-D3(BJ)": 1.59, "r²SCAN-D4": 1.52, "B2GP-PLYP-D3(BJ)": 1.39, "CCSD(T)": 1.39}, {"member": "e⁻ + NF2Br → NF2⁻ + Br (X = F)", "ωB97M-V": -0.16, "PBE0-D3(BJ)": 0.12, "r²SCAN-D4": 0.21, "B2GP-PLYP-D3(BJ)": -0.16, "CCSD(T)": -0.07}, {"member": "e⁻ + NCl2Br → NCl2⁻ (as loosely held pieces) + Br (X = Cl)", "note": "NCl2⁻ has 1 stretched or broken N–Cl bond (4.59 Å). Without the long bond, its pieces are NCl (Hirshfeld charge -0.13) and Cl (Hirshfeld charge -0.87). So this value isn't comparable with an intact ion's.", "ωB97M-V": -1.14, "PBE0-D3(BJ)": -1.1, "r²SCAN-D4": -1.22, "B2GP-PLYP-D3(BJ)": -1.15, "CCSD(T)": -1.07}], "agreement": {"margin": 0.05, "all methods": {"on_each_member's_sign": {"agree": 2, "disagree": 1}, "on_each_pair's_order": {"agree": 3, "disagree": 0}}, "PBE0-D3(BJ) against ωB97M-V": {"on_each_member's_sign": {"agree": 2, "disagree": 1}, "on_each_pair's_order": {"agree": 3, "disagree": 0}, "mean_difference": 0.16, "mean_absolute_difference_as_percent_of_the_mean_size": 17.6, "mean_absolute_difference_in_changes_between_members_as_percent_of_their_mean_size": 9.3}, "r²SCAN-D4 against ωB97M-V": {"on_each_member's_sign": {"agree": 2, "disagree": 1}, "on_each_pair's_order": {"agree": 3, "disagree": 0}, "mean_difference": 0.127, "mean_absolute_difference_as_percent_of_the_mean_size": 19.8, "mean_absolute_difference_in_changes_between_members_as_percent_of_their_mean_size": 17.5}, "B2GP-PLYP-D3(BJ) against ωB97M-V": {"on_each_member's_sign": {"agree": 3, "disagree": 0}, "on_each_pair's_order": {"agree": 3, "disagree": 0}, "mean_difference": -0.0167, "mean_absolute_difference_as_percent_of_the_mean_size": 1.8, "mean_absolute_difference_in_changes_between_members_as_percent_of_their_mean_size": 1.6}, "CCSD(T) against ωB97M-V": {"on_each_member's_sign": {"agree": 3, "disagree": 0}, "on_each_pair's_order": {"agree": 3, "disagree": 0}, "mean_difference": 0.04, "mean_absolute_difference_as_percent_of_the_mean_size": 7.3, "mean_absolute_difference_in_changes_between_members_as_percent_of_their_mean_size": 5.1}}}]}